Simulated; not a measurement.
{"material": "amorphous Pr₀.₈Zr₀.₂O₁.₆ on 4H-SiC", "family": "amorphous insulators on GaN and silicon carbide", "design": {"channel": "4H-SiC", "host": "Pr", "guest": "Zr", "share": 0.2, "nitrogen": 0}, "what": "one periodic stack of partly crystallised Pr₀.₈Zr₀.₂O₁.₆ and 4H-SiC(0001), with two interfaces", "formula": "Pr28Zr7C120H24O68Si120", "method": "Quenched from the melt with the learned potential PET-MAD, and partly relaxed in r²SCAN (our DFT code) with the channel's inner planes held. The barriers use this stack's line-up, HSE06 edges for the channel, and dielectric-dependent PBE0 edges for the vibrating glass. The channel is two mirrored halves, whose backs are capped with hydrogen and face each other across a gap.", "check_against_measurements": {"summary": "Barriers for holes were compared with 18 photoemission values from three groups, mostly of simple oxides on GaN. A change of insulator within one group's values was 0.63 eV off, against 1.03 eV for predicting no change, but among the metal oxides alone it was hardly better than predicting no change. Barriers for electrons failed the same check (1.6 eV off, no better than no change), and oxynitrides, the interface's own dipole and the other properties are unchecked.", "properties": {"barrier for holes": {"bar": "missed, with an error in a change of 0.63 eV, where 0.5 was allowed and predicting no change gives 1.03", "least_change_taken_as_resolved": "0.65 eV"}}, "failed": {"barrier for electrons": "an error in a change of 1.63 eV, against a bar of 0.50 and 1.60 for predicting no change"}}, "known_limit": "Against 12 measured cases on GaN and SiC, ten of this method's conduction edges were within about 0.8 eV, as often high as low. MgO's was about 3 eV too low, and that of an oxide of Al and Ti 1.5 eV too high. So a change in the barrier for electrons between insulators was no better than predicting none. Where our DFT code holds a lanthanide's 4f shell in the core, it uses pslibrary's PAW files with an added f projector. That projector was set by agreement with VASP, so a repeat in VASP isn't wholly independent.", "caveats": ["The learned potential treated Pr as La. DFT has Pr with its 4f shell in the core, so the edges leave out any 4f levels.", "By our own rule, a cell is partly crystallised if its cations' strongest Bragg peak is over half a perfect crystal's. Glassy ones have 0.15 to 0.4 of it, and some lie between.", "The hybrid's gaps of these glasses can miss those of real films by about 2 eV either way. Silica's is 9.9 eV against a measured 8.9 (Afanas'ev and Stesmans, 2000), and MgO's barriers on GaN are 2.3 eV for holes and 0.1 for electrons, against a measured 1.2 and 2.8 (Supardan and colleagues, 2019)."], "caution": "Some of these results are doubtful; see the notes after them.", "quench_ps": 13.8, "partly_crystallised": true, "strongest_bragg_peak_of_the_cations": 0.654, "barriers_ev": {"electrons": -0.115, "holes": 2.149}, "r2scan_gap_at_one_k_point_ev": 1.167, "largest_force_left_ev_angstrom": 0.046, "structure_from_learned_potential": {"lattice_angstrom": [[9.228, 5.328, 0.0], [-9.228, 5.328, 0.0], [0.0, 0.0, 45.85]], "sites_fractional": [["Si", 0.9912, 0.4936, 0.5983], ["Si", 0.165, 0.8317, 0.6004], ["Si", 0.0011, 0.0043, 0.5981], ["Si", 0.1639, 0.3325, 0.5975], ["Si", 0.3313, 0.664, 0.5984], ["Si", 0.3338, 0.1658, 0.598], ["Si", 0.4969, 0.4995, 0.5994], ["Si", 0.672, 0.834, 0.5977], ["Si", 0.5035, 0.9951, 0.598], ["Si", 0.6626, 0.3303, 0.597], ["Si", 0.8282, 0.6597, 0.5994], ["Si", 0.8318, 0.1653, 0.5929], ["C", 0.1623, 0.6637, 0.5855], ["C", 0.3337, 0.9967, 0.5851], ["C", 0.1675, 0.1672, 0.5838], ["C", 0.3311, 0.4984, 0.5841], ["C", 0.5009, 0.8291, 0.5841], ["C", 0.4979, 0.3334, 0.5841], ["C", 0.6655, 0.664, 0.5846], ["C", 0.8344, 0.9996, 0.5826], ["C", 0.6642, 0.1646, 0.5831], ["C", 0.8297, 0.4972, 0.5836], ["C", 0.9974, 0.8317, 0.586], ["C", 0.9991, 0.3334, 0.583], ["Si", 0.1658, 0.6664, 0.5437], ["Si", 0.333, 0.999, 0.5435], ["Si", 0.1671, 0.1668, 0.5429], ["Si", 0.3333, 0.4999, 0.5431], ["Si", 0.4998, 0.8321, 0.543], ["Si", 0.4994, 0.3338, 0.5431], ["Si", 0.6662, 0.6658, 0.5433], ["Si", 0.8336, 0.9998, 0.542], ["Si", 0.666, 0.1662, 0.5422], ["Si", 0.8328, 0.5001, 0.5428], ["Si", 0.9996, 0.8328, 0.5439], ["Si", 0.0001, 0.3337, 0.5422], ["C", 0.1667, 0.5, 0.5292], ["C", 0.3333, 0.8333, 0.5292], ["C", 0.1667, 1.0, 0.5292], ["C", 0.3333, 0.3333, 0.5292], ["C", 0.5, 0.6667, 0.5292], ["C", 0.5, 0.1667, 0.5292], ["C", 0.6667, 0.5, 0.5292], ["C", 0.8333, 0.8333, 0.5292], ["C", 0.6667, 1.0, 0.5292], ["C", 0.8333, 0.3333, 0.5292], ["C", 0.0, 0.6667, 0.5292], ["C", 0.0, 0.1667, 0.5292], ["Si", 0.1667, 0.5, 0.4879], ["Si", 0.3333, 0.8333, 0.4879], ["Si", 0.1667, 1.0, 0.4879], ["Si", 0.3333, 0.3333, 0.4879], ["Si", 0.5, 0.6667, 0.4879], ["Si", 0.5, 0.1667, 0.4879], ["Si", 0.6667, 0.5, 0.4879], ["Si", 0.8333, 0.8333, 0.4879], ["Si", 0.6667, 1.0, 0.4879], ["Si", 0.8333, 0.3333, 0.4879], ["Si", 0.0, 0.6667, 0.4879], ["Si", 0.0, 0.1667, 0.4879], ["C", 0.1667, 0.6667, 0.4741], ["C", 0.3333, 0.0, 0.4741], ["C", 0.1667, 0.1667, 0.4741], ["C", 0.3333, 0.5, 0.4741], ["C", 0.5, 0.8333, 0.4741], ["C", 0.5, 0.3333, 0.4741], ["C", 0.6667, 0.6667, 0.4741], ["C", 0.8333, 0.0, 0.4741], ["C", 0.6667, 0.1667, 0.4741], ["C", 0.8333, 0.5, 0.4741], ["C", 0.0, 0.8333, 0.4741], ["C", 0.0, 0.3333, 0.4741], ["Si", 0.1667, 0.6667, 0.4329], ["Si", 0.3333, 0.0, 0.4329], ["Si", 0.1667, 0.1667, 0.4329], ["Si", 0.3333, 0.5, 0.4329], ["Si", 0.5, 0.8333, 0.4329], ["Si", 0.5, 0.3333, 0.4329], ["Si", 0.6667, 0.6667, 0.4329], ["Si", 0.8333, 0.0, 0.4329], ["Si", 0.6667, 0.1667, 0.4329], ["Si", 0.8333, 0.5, 0.4329], ["Si", 0.0, 0.8333, 0.4329], ["Si", 0.0, 0.3333, 0.4329], ["C", 1.0, 0.5, 0.4193], ["C", 0.1667, 0.8333, 0.4193], ["C", 0.0, 0.0, 0.4193], ["C", 0.1667, 0.3333, 0.4193], ["C", 0.3333, 0.6667, 0.4193], ["C", 0.3333, 0.1667, 0.4193], ["C", 0.5, 0.5, 0.4193], ["C", 0.6667, 0.8333, 0.4193], ["C", 0.5, 1.0, 0.4193], ["C", 0.6667, 0.3333, 0.4193], ["C", 0.8333, 0.6667, 0.4193], ["C", 0.8333, 0.1667, 0.4193], ["Si", 1.0, 0.5, 0.378], ["Si", 0.1667, 0.8333, 0.378], ["Si", 0.0, 0.0, 0.378], ["Si", 0.1667, 0.3333, 0.378], ["Si", 0.3333, 0.6667, 0.378], ["Si", 0.3333, 0.1667, 0.378], ["Si", 0.5, 0.5, 0.378], ["Si", 0.6667, 0.8333, 0.378], ["Si", 0.5, 1.0, 0.378], ["Si", 0.6667, 0.3333, 0.378], ["Si", 0.8333, 0.6667, 0.378], ["Si", 0.8333, 0.1667, 0.378], ["C", 0.1667, 0.6667, 0.3643], ["C", 0.3333, 0.0, 0.3643], ["C", 0.1667, 0.1667, 0.3643], ["C", 0.3333, 0.5, 0.3643], ["C", 0.5, 0.8333, 0.3643], ["C", 0.5, 0.3333, 0.3643], ["C", 0.6667, 0.6667, 0.3643], ["C", 0.8333, 0.0, 0.3643], ["C", 0.6667, 0.1667, 0.3643], ["C", 0.8333, 0.5, 0.3643], ["C", 0.0, 0.8333, 0.3643], ["C", 0.0, 0.3333, 0.3643], ["H", 0.1667, 0.6667, 0.3409], ["H", 0.3333, 0.0, 0.3409], ["H", 0.1667, 0.1667, 0.3409], ["H", 0.3333, 0.5, 0.3409], ["H", 0.5, 0.8333, 0.3409], ["H", 0.5, 0.3333, 0.3409], ["H", 0.6667, 0.6667, 0.3409], ["H", 0.8333, 0.0, 0.3409], ["H", 0.6667, 0.1667, 0.3409], ["H", 0.8333, 0.5, 0.3409], ["H", 0.0, 0.8333, 0.3409], ["H", 0.0, 0.3333, 0.3409], ["Si", 0.0029, 0.5103, 0.0003], ["Si", 0.178, 0.8408, 0.0003], ["Si", 0.0004, 0.9963, 0.9989], ["Si", 0.1671, 0.3403, 0.9992], ["Si", 0.334, 0.6714, 0.0009], ["Si", 0.3331, 0.1712, 0.9997], ["Si", 0.5015, 0.5005, 0.9994], ["Si", 0.6659, 0.833, 0.9993], ["Si", 0.5086, 0.0023, 0.0004], ["Si", 0.6673, 0.3336, 0.9991], ["Si", 0.8306, 0.6644, 0.9992], ["Si", 0.8379, 0.1694, 0.0005], ["C", 0.1691, 0.6715, 0.0146], ["C", 0.3413, 0.0076, 0.0135], ["C", 0.1647, 0.1689, 0.0127], ["C", 0.3358, 0.5026, 0.0131], ["C", 0.5025, 0.8349, 0.0143], ["C", 0.5015, 0.3351, 0.0132], ["C", 0.6669, 0.6675, 0.0131], ["C", 0.8346, 0.9996, 0.0129], ["C", 0.6715, 0.1702, 0.0136], ["C", 0.8319, 0.5005, 0.0135], ["C", 0.0022, 0.8312, 0.0126], ["C", 0.0016, 0.3396, 0.0132], ["Si", 0.1669, 0.6675, 0.0553], ["Si", 0.3349, 0.0014, 0.0548], ["Si", 0.1661, 0.167, 0.0544], ["Si", 0.3338, 0.5001, 0.0547], ["Si", 0.5006, 0.8336, 0.0551], ["Si", 0.5003, 0.3336, 0.0547], ["Si", 0.6666, 0.6668, 0.0547], ["Si", 0.8335, 0.9997, 0.0546], ["Si", 0.6675, 0.1675, 0.0549], ["Si", 0.8329, 0.5, 0.0548], ["Si", 0.0002, 0.8327, 0.0544], ["Si", 0.0003, 0.3345, 0.0547], ["C", 0.1667, 0.5, 0.0685], ["C", 0.3333, 0.8333, 0.0685], ["C", 0.1667, 1.0, 0.0685], ["C", 0.3333, 0.3333, 0.0685], ["C", 0.5, 0.6667, 0.0685], ["C", 0.5, 0.1667, 0.0685], ["C", 0.6667, 0.5, 0.0685], ["C", 0.8333, 0.8333, 0.0685], ["C", 0.6667, 1.0, 0.0685], ["C", 0.8333, 0.3333, 0.0685], ["C", 0.0, 0.6667, 0.0685], ["C", 0.0, 0.1667, 0.0685], ["Si", 0.1667, 0.5, 0.1098], ["Si", 0.3333, 0.8333, 0.1098], ["Si", 0.1667, 1.0, 0.1098], ["Si", 0.3333, 0.3333, 0.1098], ["Si", 0.5, 0.6667, 0.1098], ["Si", 0.5, 0.1667, 0.1098], ["Si", 0.6667, 0.5, 0.1098], ["Si", 0.8333, 0.8333, 0.1098], ["Si", 0.6667, 1.0, 0.1098], ["Si", 0.8333, 0.3333, 0.1098], ["Si", 0.0, 0.6667, 0.1098], ["Si", 0.0, 0.1667, 0.1098], ["C", 0.1667, 0.6667, 0.1236], ["C", 0.3333, 0.0, 0.1236], ["C", 0.1667, 0.1667, 0.1236], ["C", 0.3333, 0.5, 0.1236], ["C", 0.5, 0.8333, 0.1236], ["C", 0.5, 0.3333, 0.1236], ["C", 0.6667, 0.6667, 0.1236], ["C", 0.8333, 0.0, 0.1236], ["C", 0.6667, 0.1667, 0.1236], ["C", 0.8333, 0.5, 0.1236], ["C", 0.0, 0.8333, 0.1236], ["C", 0.0, 0.3333, 0.1236], ["Si", 0.1667, 0.6667, 0.1648], ["Si", 0.3333, 0.0, 0.1648], ["Si", 0.1667, 0.1667, 0.1648], ["Si", 0.3333, 0.5, 0.1648], ["Si", 0.5, 0.8333, 0.1648], ["Si", 0.5, 0.3333, 0.1648], ["Si", 0.6667, 0.6667, 0.1648], ["Si", 0.8333, 0.0, 0.1648], ["Si", 0.6667, 0.1667, 0.1648], ["Si", 0.8333, 0.5, 0.1648], ["Si", 0.0, 0.8333, 0.1648], ["Si", 0.0, 0.3333, 0.1648], ["C", 1.0, 0.5, 0.1784], ["C", 0.1667, 0.8333, 0.1784], ["C", 0.0, 0.0, 0.1784], ["C", 0.1667, 0.3333, 0.1784], ["C", 0.3333, 0.6667, 0.1784], ["C", 0.3333, 0.1667, 0.1784], ["C", 0.5, 0.5, 0.1784], ["C", 0.6667, 0.8333, 0.1784], ["C", 0.5, 1.0, 0.1784], ["C", 0.6667, 0.3333, 0.1784], ["C", 0.8333, 0.6667, 0.1784], ["C", 0.8333, 0.1667, 0.1784], ["Si", 1.0, 0.5, 0.2197], ["Si", 0.1667, 0.8333, 0.2197], ["Si", 0.0, 0.0, 0.2197], ["Si", 0.1667, 0.3333, 0.2197], ["Si", 0.3333, 0.6667, 0.2197], ["Si", 0.3333, 0.1667, 0.2197], ["Si", 0.5, 0.5, 0.2197], ["Si", 0.6667, 0.8333, 0.2197], ["Si", 0.5, 1.0, 0.2197], ["Si", 0.6667, 0.3333, 0.2197], ["Si", 0.8333, 0.6667, 0.2197], ["Si", 0.8333, 0.1667, 0.2197], ["C", 0.1667, 0.6667, 0.2334], ["C", 0.3333, 0.0, 0.2334], ["C", 0.1667, 0.1667, 0.2334], ["C", 0.3333, 0.5, 0.2334], ["C", 0.5, 0.8333, 0.2334], ["C", 0.5, 0.3333, 0.2334], ["C", 0.6667, 0.6667, 0.2334], ["C", 0.8333, 0.0, 0.2334], ["C", 0.6667, 0.1667, 0.2334], ["C", 0.8333, 0.5, 0.2334], ["C", 0.0, 0.8333, 0.2334], ["C", 0.0, 0.3333, 0.2334], ["H", 0.1667, 0.6667, 0.2567], ["H", 0.3333, 0.0, 0.2567], ["H", 0.1667, 0.1667, 0.2567], ["H", 0.3333, 0.5, 0.2567], ["H", 0.5, 0.8333, 0.2567], ["H", 0.5, 0.3333, 0.2567], ["H", 0.6667, 0.6667, 0.2567], ["H", 0.8333, 0.0, 0.2567], ["H", 0.6667, 0.1667, 0.2567], ["H", 0.8333, 0.5, 0.2567], ["H", 0.0, 0.8333, 0.2567], ["H", 0.0, 0.3333, 0.2567], ["Pr", 0.6662, 0.2228, 0.8662], ["O", 0.9395, 0.6124, 0.6885], ["O", 0.6024, 0.7405, 0.752], ["Pr", 0.971, 0.8605, 0.8036], ["O", 0.5206, 0.3215, 0.9048], ["Pr", 0.3517, 0.7768, 0.867], ["O", 0.1966, 0.01, 0.9094], ["O", 0.205, 0.858, 0.965], ["O", 0.9309, 0.7738, 0.8565], ["O", 0.8913, 0.6089, 0.7971], ["O", 0.6616, 0.3336, 0.9628], ["O", 0.6252, 0.6172, 0.9062], ["Zr", 0.658, 0.4858, 0.933], ["O", 0.9723, 0.4519, 0.8466], ["Pr", 0.1114, 0.5679, 0.7976], ["O", 0.6138, 0.9345, 0.7076], ["O", 0.5056, 0.4464, 0.8023], ["O", 0.7027, 0.4587, 0.8478], ["O", 0.1231, 0.7078, 0.8892], ["O", 0.3874, 0.5413, 0.6965], ["O", 0.1649, 0.793, 0.7581], ["Pr", 0.3101, 0.3256, 0.6669], ["O", 0.6574, 0.3217, 0.6321], ["O", 0.3296, 0.6789, 0.9658], ["O", 0.522, 0.7055, 0.8536], ["O", 0.8434, 0.1687, 0.9643], ["Pr", 0.5064, 0.6827, 0.8009], ["Pr", 0.9593, 0.8494, 0.668], ["Pr", 0.3984, 0.8051, 0.7383], ["O", 0.7836, 0.2941, 0.6858], ["Pr", 0.5321, 0.7473, 0.6678], ["O", 0.4869, 0.5015, 0.6348], ["Pr", 0.9418, 0.3642, 0.9317], ["O", 0.9678, 0.4698, 0.6336], ["O", 0.2711, 0.4787, 0.825], ["Pr", 0.0855, 0.3299, 0.74], ["O", 0.7318, 0.7252, 0.7014], ["Pr", 0.9013, 0.1761, 0.6607], ["O", 0.4374, 0.0268, 0.8572], ["Pr", 0.0294, 0.7752, 0.9342], ["O", 0.2015, 0.3986, 0.8995], ["O", 0.5225, 0.9925, 0.633], ["Pr", 0.9279, 0.6397, 0.7395], ["O", 0.1628, 0.3536, 0.9633], ["Pr", 0.4376, 0.0979, 0.9324], ["O", 0.0093, 0.0473, 0.847], ["Pr", 0.1883, 0.0001, 0.8602], ["Pr", 0.1312, 0.1696, 0.9321], ["O", 0.8316, 0.1168, 0.7478], ["O", 0.8161, 0.6493, 0.963], ["O", 0.9114, 0.0178, 0.6931], ["O", 0.5338, 0.0071, 0.9648], ["Pr", 0.7913, 0.0854, 0.7994], ["Pr", 0.4861, 0.464, 0.8646], ["O", 0.6563, 0.2306, 0.8045], ["Pr", 0.0717, 0.2907, 0.8553], ["O", 0.999, 0.0223, 0.6332], ["O", 0.0043, 0.532, 0.9646], ["Pr", 0.1418, 0.5777, 0.6696], ["Pr", 0.6895, 0.2239, 0.7319], ["O", 0.2846, 0.578, 0.7652], ["O", 0.6584, 0.8312, 0.9633], ["O", 0.3283, 0.1783, 0.9639], ["O", 0.6862, 0.4364, 0.7552], ["O", 0.9424, 0.885, 0.7516], ["O", 0.2175, 0.7943, 0.8259], ["O", 0.2068, 0.0502, 0.6916], ["Zr", 0.2675, 0.2962, 0.8003], ["O", 0.7011, 0.1766, 0.9142], ["O", 0.2147, 0.0766, 0.7964], ["O", 0.1484, 0.3312, 0.6329], ["O", 0.0591, 0.2575, 0.7958], ["O", 0.314, 0.7926, 0.6911], ["O", 0.7597, 0.8572, 0.8125], ["Zr", 0.7748, 0.9053, 0.7268], ["O", 0.8202, 0.6402, 0.6351], ["Zr", 0.6966, 0.996, 0.9348], ["O", 0.0015, 0.9808, 0.9633], ["Pr", 0.21, 0.0388, 0.7408], ["O", 0.5299, 0.8609, 0.9074], ["O", 0.5287, 0.9073, 0.7898], ["Pr", 0.404, 0.015, 0.8013], ["O", 0.3355, 0.167, 0.6334], ["O", 0.5088, 0.4994, 0.9628], ["O", 0.2895, 0.2939, 0.7544], ["Pr", 0.5262, 0.5114, 0.7309], ["Pr", 0.4125, 0.6095, 0.9314], ["O", 0.5766, 0.3871, 0.6918], ["Zr", 0.9288, 0.5922, 0.8671], ["O", 0.7911, 0.1149, 0.8503], ["Pr", 0.7739, 0.8857, 0.8678], ["O", 0.6996, 0.8497, 0.6326], ["O", 0.2973, 0.2511, 0.8452], ["O", 0.089, 0.3433, 0.6898], ["O", 0.1656, 0.835, 0.6363], ["O", 0.8426, 0.512, 0.9077], ["Pr", 0.3746, 0.0098, 0.6661], ["O", 0.4447, 0.0633, 0.7459], ["Zr", 0.7512, 0.45, 0.6664], ["Zr", 0.6909, 0.4334, 0.8003], ["O", 0.8758, 0.0419, 0.9104], ["O", 0.3302, 0.6637, 0.6339], ["O", 0.9612, 0.4452, 0.7522]]}, "structure_after_r2scan": {"lattice_angstrom": [[9.228, 5.328, 0.0], [-9.228, 5.328, 0.0], [0.0, 0.0, 45.85]], "sites_fractional": [["Si", 0.9912, 0.4953, 0.5988], ["Si", 0.1637, 0.8321, 0.6002], ["Si", 0.0024, 0.0047, 0.5982], ["Si", 0.1658, 0.3318, 0.598], ["Si", 0.3294, 0.6636, 0.5985], ["Si", 0.3348, 0.1666, 0.5982], ["Si", 0.4968, 0.5, 0.5996], ["Si", 0.6705, 0.8323, 0.5982], ["Si", 0.5031, 0.9938, 0.5986], ["Si", 0.6627, 0.3322, 0.5971], ["Si", 0.828, 0.6603, 0.5994], ["Si", 0.8306, 0.1652, 0.5879], ["C", 0.1615, 0.6639, 0.5856], ["C", 0.3342, 0.997, 0.5855], ["C", 0.168, 0.1671, 0.5839], ["C", 0.3303, 0.4985, 0.5844], ["C", 0.5002, 0.8286, 0.5844], ["C", 0.4983, 0.3339, 0.5841], ["C", 0.6655, 0.6643, 0.5847], ["C", 0.8338, 0.9996, 0.5831], ["C", 0.6633, 0.1647, 0.5834], ["C", 0.83, 0.4977, 0.5838], ["C", 0.9969, 0.8322, 0.5859], ["C", 0.9991, 0.333, 0.5838], ["Si", 0.1654, 0.6666, 0.5437], ["Si", 0.333, 0.9986, 0.5437], ["Si", 0.1678, 0.1669, 0.543], ["Si", 0.3334, 0.4996, 0.5433], ["Si", 0.4993, 0.8314, 0.5433], ["Si", 0.4996, 0.3343, 0.5432], ["Si", 0.6658, 0.6654, 0.5435], ["Si", 0.8334, 0.999, 0.5416], ["Si", 0.665, 0.1662, 0.5417], ["Si", 0.8328, 0.5006, 0.543], ["Si", 0.9997, 0.8329, 0.5439], ["Si", 0.0009, 0.3343, 0.5418], ["C", 0.1667, 0.5, 0.5292], ["C", 0.3333, 0.8333, 0.5292], ["C", 0.1667, 1.0, 0.5292], ["C", 0.3333, 0.3333, 0.5292], ["C", 0.5, 0.6667, 0.5292], ["C", 0.5, 0.1667, 0.5292], ["C", 0.6667, 0.5, 0.5292], ["C", 0.8333, 0.8333, 0.5292], ["C", 0.6667, 1.0, 0.5292], ["C", 0.8333, 0.3333, 0.5292], ["C", 0.0, 0.6667, 0.5292], ["C", 0.0, 0.1667, 0.5292], ["Si", 0.1667, 0.5, 0.4879], ["Si", 0.3333, 0.8333, 0.4879], ["Si", 0.1667, 1.0, 0.4879], ["Si", 0.3333, 0.3333, 0.4879], ["Si", 0.5, 0.6667, 0.4879], ["Si", 0.5, 0.1667, 0.4879], ["Si", 0.6667, 0.5, 0.4879], ["Si", 0.8333, 0.8333, 0.4879], ["Si", 0.6667, 1.0, 0.4879], ["Si", 0.8333, 0.3333, 0.4879], ["Si", 0.0, 0.6667, 0.4879], ["Si", 0.0, 0.1667, 0.4879], ["C", 0.1667, 0.6667, 0.4741], ["C", 0.3333, 0.0, 0.4741], ["C", 0.1667, 0.1667, 0.4741], ["C", 0.3333, 0.5, 0.4741], ["C", 0.5, 0.8333, 0.4741], ["C", 0.5, 0.3333, 0.4741], ["C", 0.6667, 0.6667, 0.4741], ["C", 0.8333, 0.0, 0.4741], ["C", 0.6667, 0.1667, 0.4741], ["C", 0.8333, 0.5, 0.4741], ["C", 0.0, 0.8333, 0.4741], ["C", 0.0, 0.3333, 0.4741], ["Si", 0.1667, 0.6667, 0.4329], ["Si", 0.3333, 0.0, 0.4329], ["Si", 0.1667, 0.1667, 0.4329], ["Si", 0.3333, 0.5, 0.4329], ["Si", 0.5, 0.8333, 0.4329], ["Si", 0.5, 0.3333, 0.4329], ["Si", 0.6667, 0.6667, 0.4329], ["Si", 0.8333, 0.0, 0.4329], ["Si", 0.6667, 0.1667, 0.4329], ["Si", 0.8333, 0.5, 0.4329], ["Si", 0.0, 0.8333, 0.4329], ["Si", 0.0, 0.3333, 0.4329], ["C", 1.0, 0.5, 0.4193], ["C", 0.1667, 0.8333, 0.4193], ["C", 0.0, 0.0, 0.4193], ["C", 0.1667, 0.3333, 0.4193], ["C", 0.3333, 0.6667, 0.4193], ["C", 0.3333, 0.1667, 0.4193], ["C", 0.5, 0.5, 0.4193], ["C", 0.6667, 0.8333, 0.4193], ["C", 0.5, 1.0, 0.4193], ["C", 0.6667, 0.3333, 0.4193], ["C", 0.8333, 0.6667, 0.4193], ["C", 0.8333, 0.1667, 0.4193], ["Si", 1.0, 0.5, 0.378], ["Si", 0.1667, 0.8333, 0.378], ["Si", 0.0, 0.0, 0.378], ["Si", 0.1667, 0.3333, 0.378], ["Si", 0.3333, 0.6667, 0.378], ["Si", 0.3333, 0.1667, 0.378], ["Si", 0.5, 0.5, 0.378], ["Si", 0.6667, 0.8333, 0.378], ["Si", 0.5, 1.0, 0.378], ["Si", 0.6667, 0.3333, 0.378], ["Si", 0.8333, 0.6667, 0.378], ["Si", 0.8333, 0.1667, 0.378], ["C", 0.1667, 0.6667, 0.3643], ["C", 0.3333, 0.0, 0.3643], ["C", 0.1667, 0.1667, 0.3643], ["C", 0.3333, 0.5, 0.3643], ["C", 0.5, 0.8333, 0.3643], ["C", 0.5, 0.3333, 0.3643], ["C", 0.6667, 0.6667, 0.3643], ["C", 0.8333, 0.0, 0.3643], ["C", 0.6667, 0.1667, 0.3643], ["C", 0.8333, 0.5, 0.3643], ["C", 0.0, 0.8333, 0.3643], ["C", 0.0, 0.3333, 0.3643], ["H", 0.1667, 0.6667, 0.3409], ["H", 0.3333, 0.0, 0.3409], ["H", 0.1667, 0.1667, 0.3409], ["H", 0.3333, 0.5, 0.3409], ["H", 0.5, 0.8333, 0.3409], ["H", 0.5, 0.3333, 0.3409], ["H", 0.6667, 0.6667, 0.3409], ["H", 0.8333, 0.0, 0.3409], ["H", 0.6667, 0.1667, 0.3409], ["H", 0.8333, 0.5, 0.3409], ["H", 0.0, 0.8333, 0.3409], ["H", 0.0, 0.3333, 0.3409], ["Si", 0.0028, 0.5089, 0.9996], ["Si", 0.1773, 0.839, 0.0005], ["Si", 0.9978, 0.9922, 0.9998], ["Si", 0.1679, 0.3385, 0.9993], ["Si", 0.3348, 0.6712, 0.0011], ["Si", 0.3309, 0.1698, 0.9995], ["Si", 0.5003, 0.4994, 0.9999], ["Si", 0.6657, 0.8328, 0.0], ["Si", 0.5061, 0.0013, 0.0004], ["Si", 0.6653, 0.3325, 0.9989], ["Si", 0.8295, 0.6631, 0.999], ["Si", 0.8366, 0.1666, 0.9998], ["C", 0.1687, 0.6697, 0.0145], ["C", 0.3398, 0.0067, 0.0136], ["C", 0.1631, 0.1667, 0.0128], ["C", 0.3352, 0.5017, 0.0134], ["C", 0.5021, 0.835, 0.0146], ["C", 0.5, 0.3336, 0.0133], ["C", 0.6666, 0.6666, 0.0132], ["C", 0.8343, 0.999, 0.0134], ["C", 0.6709, 0.1695, 0.0132], ["C", 0.8314, 0.4991, 0.0131], ["C", 0.0012, 0.8286, 0.013], ["C", 0.0011, 0.3377, 0.0126], ["Si", 0.1667, 0.6671, 0.0551], ["Si", 0.3348, 0.0014, 0.0548], ["Si", 0.1657, 0.1666, 0.0544], ["Si", 0.3337, 0.5, 0.0547], ["Si", 0.5004, 0.8337, 0.0552], ["Si", 0.5, 0.3332, 0.0546], ["Si", 0.6666, 0.6665, 0.0546], ["Si", 0.8334, 0.9998, 0.0547], ["Si", 0.6675, 0.1675, 0.0546], ["Si", 0.8327, 0.4996, 0.0545], ["Si", 0.9998, 0.8317, 0.0545], ["Si", 0.0, 0.3341, 0.0544], ["C", 0.1667, 0.5, 0.0685], ["C", 0.3333, 0.8333, 0.0685], ["C", 0.1667, 1.0, 0.0685], ["C", 0.3333, 0.3333, 0.0685], ["C", 0.5, 0.6667, 0.0685], ["C", 0.5, 0.1667, 0.0685], ["C", 0.6667, 0.5, 0.0685], ["C", 0.8333, 0.8333, 0.0685], ["C", 0.6667, 1.0, 0.0685], ["C", 0.8333, 0.3333, 0.0685], ["C", 0.0, 0.6667, 0.0685], ["C", 0.0, 0.1667, 0.0685], ["Si", 0.1667, 0.5, 0.1098], ["Si", 0.3333, 0.8333, 0.1098], ["Si", 0.1667, 1.0, 0.1098], ["Si", 0.3333, 0.3333, 0.1098], ["Si", 0.5, 0.6667, 0.1098], ["Si", 0.5, 0.1667, 0.1098], ["Si", 0.6667, 0.5, 0.1098], ["Si", 0.8333, 0.8333, 0.1098], ["Si", 0.6667, 1.0, 0.1098], ["Si", 0.8333, 0.3333, 0.1098], ["Si", 0.0, 0.6667, 0.1098], ["Si", 0.0, 0.1667, 0.1098], ["C", 0.1667, 0.6667, 0.1236], ["C", 0.3333, 0.0, 0.1236], ["C", 0.1667, 0.1667, 0.1236], ["C", 0.3333, 0.5, 0.1236], ["C", 0.5, 0.8333, 0.1236], ["C", 0.5, 0.3333, 0.1236], ["C", 0.6667, 0.6667, 0.1236], ["C", 0.8333, 0.0, 0.1236], ["C", 0.6667, 0.1667, 0.1236], ["C", 0.8333, 0.5, 0.1236], ["C", 0.0, 0.8333, 0.1236], ["C", 0.0, 0.3333, 0.1236], ["Si", 0.1667, 0.6667, 0.1648], ["Si", 0.3333, 0.0, 0.1648], ["Si", 0.1667, 0.1667, 0.1648], ["Si", 0.3333, 0.5, 0.1648], ["Si", 0.5, 0.8333, 0.1648], ["Si", 0.5, 0.3333, 0.1648], ["Si", 0.6667, 0.6667, 0.1648], ["Si", 0.8333, 0.0, 0.1648], ["Si", 0.6667, 0.1667, 0.1648], ["Si", 0.8333, 0.5, 0.1648], ["Si", 0.0, 0.8333, 0.1648], ["Si", 0.0, 0.3333, 0.1648], ["C", 1.0, 0.5, 0.1784], ["C", 0.1667, 0.8333, 0.1784], ["C", 0.0, 0.0, 0.1784], ["C", 0.1667, 0.3333, 0.1784], ["C", 0.3333, 0.6667, 0.1784], ["C", 0.3333, 0.1667, 0.1784], ["C", 0.5, 0.5, 0.1784], ["C", 0.6667, 0.8333, 0.1784], ["C", 0.5, 1.0, 0.1784], ["C", 0.6667, 0.3333, 0.1784], ["C", 0.8333, 0.6667, 0.1784], ["C", 0.8333, 0.1667, 0.1784], ["Si", 1.0, 0.5, 0.2197], ["Si", 0.1667, 0.8333, 0.2197], ["Si", 0.0, 0.0, 0.2197], ["Si", 0.1667, 0.3333, 0.2197], ["Si", 0.3333, 0.6667, 0.2197], ["Si", 0.3333, 0.1667, 0.2197], ["Si", 0.5, 0.5, 0.2197], ["Si", 0.6667, 0.8333, 0.2197], ["Si", 0.5, 1.0, 0.2197], ["Si", 0.6667, 0.3333, 0.2197], ["Si", 0.8333, 0.6667, 0.2197], ["Si", 0.8333, 0.1667, 0.2197], ["C", 0.1667, 0.6667, 0.2334], ["C", 0.3333, 0.0, 0.2334], ["C", 0.1667, 0.1667, 0.2334], ["C", 0.3333, 0.5, 0.2334], ["C", 0.5, 0.8333, 0.2334], ["C", 0.5, 0.3333, 0.2334], ["C", 0.6667, 0.6667, 0.2334], ["C", 0.8333, 0.0, 0.2334], ["C", 0.6667, 0.1667, 0.2334], ["C", 0.8333, 0.5, 0.2334], ["C", 0.0, 0.8333, 0.2334], ["C", 0.0, 0.3333, 0.2334], ["H", 0.1667, 0.6667, 0.2567], ["H", 0.3333, 0.0, 0.2567], ["H", 0.1667, 0.1667, 0.2567], ["H", 0.3333, 0.5, 0.2567], ["H", 0.5, 0.8333, 0.2567], ["H", 0.5, 0.3333, 0.2567], ["H", 0.6667, 0.6667, 0.2567], ["H", 0.8333, 0.0, 0.2567], ["H", 0.6667, 0.1667, 0.2567], ["H", 0.8333, 0.5, 0.2567], ["H", 0.0, 0.8333, 0.2567], ["H", 0.0, 0.3333, 0.2567], ["Pr", 0.6649, 0.2332, 0.8662], ["O", 0.9537, 0.6172, 0.6884], ["O", 0.6086, 0.7466, 0.7515], ["Pr", 0.9835, 0.8802, 0.8032], ["O", 0.5269, 0.3206, 0.9032], ["Pr", 0.3621, 0.7883, 0.8666], ["O", 0.189, 0.013, 0.91], ["O", 0.2053, 0.857, 0.9653], ["O", 0.9337, 0.7856, 0.857], ["O", 0.8962, 0.6283, 0.7957], ["O", 0.6564, 0.333, 0.9623], ["O", 0.5825, 0.597, 0.9079], ["Zr", 0.6506, 0.4878, 0.9333], ["O", 0.9872, 0.4753, 0.8432], ["Pr", 0.1201, 0.5965, 0.7961], ["O", 0.6194, 0.9267, 0.7064], ["O", 0.5169, 0.4597, 0.8022], ["O", 0.7116, 0.4688, 0.8468], ["O", 0.1315, 0.7207, 0.889], ["O", 0.3995, 0.5468, 0.695], ["O", 0.1778, 0.8082, 0.7594], ["Pr", 0.3164, 0.3274, 0.6672], ["O", 0.6589, 0.322, 0.6323], ["O", 0.3348, 0.681, 0.9661], ["O", 0.5368, 0.7205, 0.8522], ["O", 0.8416, 0.1606, 0.9635], ["Pr", 0.5148, 0.6927, 0.8002], ["Pr", 0.9577, 0.8453, 0.6673], ["Pr", 0.41, 0.8174, 0.7385], ["O", 0.8001, 0.2981, 0.6847], ["Pr", 0.5237, 0.7557, 0.6667], ["O", 0.4877, 0.5031, 0.6349], ["Pr", 0.9202, 0.3538, 0.931], ["O", 0.9688, 0.4702, 0.634], ["O", 0.2817, 0.4953, 0.8251], ["Pr", 0.0906, 0.3412, 0.7421], ["O", 0.765, 0.7246, 0.7067], ["Pr", 0.9167, 0.1778, 0.6615], ["O", 0.4417, 0.0366, 0.8562], ["Pr", 0.0299, 0.77, 0.9346], ["O", 0.1311, 0.3725, 0.9032], ["O", 0.5259, 0.9929, 0.6336], ["Pr", 0.9312, 0.6575, 0.7389], ["O", 0.1708, 0.3512, 0.9632], ["Pr", 0.4315, 0.1004, 0.9323], ["O", 0.0183, 0.0594, 0.8458], ["Pr", 0.1932, 0.0082, 0.8611], ["Pr", 0.0978, 0.148, 0.9331], ["O", 0.8362, 0.1268, 0.7471], ["O", 0.8136, 0.6474, 0.9625], ["O", 0.9128, 0.0134, 0.6924], ["O", 0.5278, 0.0068, 0.9647], ["Pr", 0.7905, 0.0977, 0.7984], ["Pr", 0.5048, 0.4778, 0.8626], ["O", 0.6573, 0.239, 0.8043], ["Pr", 0.0744, 0.3047, 0.8535], ["O", 0.9974, 0.0224, 0.6332], ["O", 0.0051, 0.5309, 0.964], ["Pr", 0.1421, 0.5697, 0.6708], ["Pr", 0.6987, 0.2453, 0.731], ["O", 0.2932, 0.5888, 0.765], ["O", 0.6612, 0.8344, 0.9644], ["O", 0.3211, 0.1762, 0.9638], ["O", 0.6944, 0.448, 0.7546], ["O", 0.9616, 0.9051, 0.7517], ["O", 0.2112, 0.8152, 0.8262], ["O", 0.2194, 0.0699, 0.6914], ["Zr", 0.2754, 0.3091, 0.8005], ["O", 0.6868, 0.1658, 0.9132], ["O", 0.2263, 0.0927, 0.7962], ["O", 0.1492, 0.3293, 0.6335], ["O", 0.0659, 0.2642, 0.7957], ["O", 0.3173, 0.7905, 0.6908], ["O", 0.7693, 0.877, 0.8102], ["Zr", 0.7839, 0.9104, 0.7272], ["O", 0.8225, 0.6422, 0.6353], ["Zr", 0.6727, 0.9774, 0.9349], ["O", 0.9926, 0.9666, 0.9645], ["Pr", 0.2248, 0.0542, 0.7409], ["O", 0.4975, 0.85, 0.9088], ["O", 0.5285, 0.9117, 0.7899], ["Pr", 0.4072, 0.0243, 0.8013], ["O", 0.3372, 0.1685, 0.6335], ["O", 0.5026, 0.4956, 0.9634], ["O", 0.299, 0.3073, 0.7543], ["Pr", 0.5344, 0.5192, 0.7304], ["Pr", 0.3623, 0.5592, 0.9331], ["O", 0.5936, 0.3876, 0.6931], ["Zr", 0.9418, 0.6073, 0.8664], ["O", 0.8062, 0.1372, 0.8499], ["Pr", 0.7855, 0.9052, 0.8652], ["O", 0.7016, 0.85, 0.6329], ["O", 0.3022, 0.2662, 0.8457], ["O", 0.0998, 0.3417, 0.6912], ["O", 0.1607, 0.836, 0.6363], ["O", 0.8436, 0.5216, 0.9065], ["Pr", 0.3612, 0.0004, 0.6645], ["O", 0.4563, 0.0727, 0.7452], ["Zr", 0.7629, 0.4506, 0.6658], ["Zr", 0.7012, 0.4458, 0.7997], ["O", 0.8538, 0.0153, 0.9114], ["O", 0.3243, 0.6644, 0.6341], ["O", 0.9664, 0.4594, 0.7534]]}, "definitions": "The barrier for holes is the channel's valence edge less the insulator's, and that for electrons is the insulator's conduction edge less the channel's. By our own rule, the glass's valence edge passes over one filled level for every 20 anions, which in oxides usually puts it 0.2 to 0.7 eV under the highest, and with nitrogen can put it further. Its conduction edge passes over up to as many empty levels that are spread over fewer than ten atoms.", "notes_on_the_results": {"caveats": ["Half or more of this design's stacks partly crystallised, so its mean barriers aren't those of a wholly amorphous insulator."]}, "run_times": ["r²SCAN and HSE06 on the channel's crystal in our DFT code (8 atoms): 8 s on 16 vCPUs (Intel Xeon).", "melt, quench and vibrations of the glass with PET-MAD, 6 runs (91 atoms): 1,418 to 2,698 s each on 4 vCPUs (AMD EPYC).", "r²SCAN relaxation of the glass in our DFT code, 6 runs (91 atoms): 192 to 502 s each on 16 vCPUs (AMD EPYC, Intel Xeon).", "levels of the glass in our DFT code, once with HSE06 and twice with dielectric-dependent PBE0, 6 runs (91 atoms): 203 to 387 s each on 16 vCPUs (AMD EPYC, Intel Xeon).", "melt and quench of the insulator on the channel with PET-MAD, 10 runs (271 atoms): 1,052 to 3,157 s each on 16 vCPUs (AMD EPYC).", "r²SCAN relaxation of the stack in our DFT code, 10 runs (367 atoms): 281 to 550 s each on 16 vCPUs (AMD EPYC, Intel Xeon)."]}